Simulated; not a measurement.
{"formula": "ZnGaVO4", "space_group": "C2/m", "property": "relaxed structure and formation energy", "method": {"name": "r²SCAN+U (U = 1 eV on V)", "program": "dft", "known_error": "On oxides and halides with a U in our tests, it missed measured formation enthalpies by 0.03 eV per atom and volumes by 1% on average. Its competing phases and elements may have used one too. Put on one zero, their energies agreed within 0.13 meV per atom in nine of ten, but about one magnetic run in fifty ended in another state."}, "notes": ["A learned potential took the relaxation's first steps, and DFT finished it. No distortion of lower symmetry was looked for, except any that an order of spins or orbitals brings, so the crystal may be unstable against one.", "The hull is built from a list of measured and predicted phases of these elements, in the same method. Most of those were relaxed by a learned potential and then loosely by DFT, which in a few left the potential's cell as it was.", "The energies of the metals with a U, and of O₂, F₂ and Cl₂, each have a shift that is fitted to measured formation enthalpies.", "A label such as Ga1 counts that element's sites, in the structure's order.", "The formation energy is relative to hcp Zn, α-Ga, V's fitted energy and O₂'s fitted energy.", "Our list of phases has no other structure of this formula, so none was compared.", "Its gap is called direct or indirect in the zone of the magnetic cell, which is twice as large as the crystal's primitive cell and folds its bands.", "In our tests on oxides, the gap in r²SCAN with a U missed measured ones by 0.5 eV on average, and was about as often too wide as too narrow.", "r²SCAN+U can choose the wrong magnetic order, or give one to a crystal that really has none.", "With a U, an order of the d orbitals can distort a crystal far more than it really does."], "caution": "Some of these results are doubtful; see the notes after them.", "structure": {"cell": {"a": 10.323, "b": 5.893, "c": 5.875, "beta": 124.44}, "sites": [["Zn", "4i", 0.3759, 0, 0.6259], ["Ga", "2a", 0, 0, 0], ["Ga", "2c", 0, 0, 0.5], ["V", "4e", 0.25, 0.25, 0], ["O", "4i", 0.2347, 0, 0.7538], ["O", "4i", 0.2376, 0, 0.2171], ["O", "8j", 0.0087, 0.2259, 0.7594]], "relaxed_in": "r²SCAN+U (U = 1 eV on V)", "before_relaxation": {"source": "a calculated one from the Alexandria database", "space_group": "Imma", "cell": {"a": 6.029, "b": 6.074, "c": 8.466}, "sites": [["Zn", "4e", 0, 0.25, 0.6232], ["Ga", "4c", 0.25, 0.25, 0.25], ["V", "4a", 0, 0, 0], ["O", "8h", 0, 0.0237, 0.2403], ["O", "8i", 0.2303, 0.25, 0.0134]]}}, "values": {"formation_energy_eV_per_atom": -2.202, "energy_above_hull_meV_per_atom": 16, "band_gap_eV": 1.25, "gap_is_direct": false, "least_direct_gap_eV": 1.35, "density_g_per_cm3": 5.63, "volume_Å3_per_atom": 10.53, "magnetic_order": "antiferromagnetic", "kind_of_order_is_decided_in_this_method": true, "net_moment_μB_per_formula_unit": 0.0, "dimensions_of_bonding": 3, "is_polar": false, "nearest_neighbours_Å": {"Zn–O": 1.97, "Ga–O": 1.98, "V–O": 2.0}, "neighbours": {"Zn": "4 O (2 at 1.97 and 2 at 1.98 Å) [ZnO₄ tetrahedron]", "Ga1 and Ga2": "6 O at 1.98 to 2.03 Å [GaO₆ octahedron, angles 84 to 96°]", "V": "6 O (2 at 2.00, 2 at 2.01 and 2 at 2.06 Å) [VO₆ octahedron, angles 83 to 97°]", "O1 and O2": "1 Zn at 1.98 Å, 1 Ga at 2.00 to 2.03 Å and 2 V at 2.00 to 2.01 Å", "O3": "1 Zn at 1.97 Å, 2 Ga at 1.98 and 1.99 Å and 1 V at 2.06 Å"}, "shortest_distances_of_other_pairs_Å": {"Ga–Ga": 2.94, "V–V": 2.95, "Ga–V": 2.97, "Zn–V": 3.45, "Zn–Ga": 3.46, "Zn–Zn": 3.61}, "lowest_mixture_of_other_formulas": [{"formula": "ZnGa2O4", "space_group": "Fd-3m", "share_of_atoms": 0.5, "formation_energy_eV_per_atom": -2.097, "structure_is_from": "the Materials Project"}, {"formula": "ZnV2O4", "space_group": "I4_1/a", "share_of_atoms": 0.5, "formation_energy_eV_per_atom": -2.34, "structure_is_from": "the Materials Project"}], "energy_above_that_mixture_meV_per_atom": 16}, "notes_on_the_results": {"notes": ["The crystal's structure is within 0.1 Å of space group Imma.", "The crystal's relaxation began in space group Imma with 14 atoms in the primitive cell, and didn't keep that symmetry.", "Through its 4 O, Zn shares corners with 6 Ga and 6 V. Through its 6 O, each Ga shares edges with 2 Ga and 4 V, and corners with 6 Zn. Through its 6 O, V shares edges with 4 Ga and 2 V, and corners with 6 Zn.", "Occupations of the d shells' natural orbitals, out of 1 for each spin, with U = 1 eV on V: V, majority 0.99, 0.98, 0.27, 0.23, 0.14 and minority 0.23, 0.21, 0.10, 0.07, 0.06.", "The electrons with a U may settle in several states, and this is the lowest that a search found in this cell. The orbitals with a U have less symmetry than the starting structure, and the atoms were free to follow."]}, "run_times": {"relaxation_and_ground_state": ["The learned potential PET-OMat, first guess at the structure, which DFT may not use (14 atoms): 16 s on 4 vCPUs (AMD EPYC).", "r²SCAN+U single point, 10 runs: from 7 s (14 atoms, 4×4×4 k-mesh, light settings) to 23 s (14 atoms, 4×4×4 k-mesh, spin-polarised, light settings) on 4 vCPUs (AMD EPYC), summing to 3.0 min.", "r²SCAN+U single point, 8 runs (28 atoms, spin-polarised): from 9 s (32 k-points, light settings) to 32 s (140 k-points) on 16 vCPUs (AMD EPYC), summing to 2.0 min.", "r²SCAN+U search for the lowest filling of the orbitals, 3 runs (spin-polarised, light settings): from 15 s (28 atoms, 8 k-points) to 75 s (14 atoms, 16 k-points) on 4 vCPUs (AMD EPYC), summing to 2.2 min.", "r²SCAN+U relaxation, 7 runs (spin-polarised): from 10 s (14 atoms, 4×4×4 k-mesh, 3 steps) to 34 s (28 atoms, 140 k-points, 3 steps) on 16 vCPUs (AMD EPYC), summing to 2.2 min.", "r²SCAN+U single point with band energies, 2 runs (28 atoms, 140 k-points, spin-polarised): 24 s (bands at 21 k-points) and 40 s (bands at 97 k-points) on 16 vCPUs (AMD EPYC).", "Together these used 1.8 vCPU-hours."]}}